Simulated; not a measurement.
{"formula": "Pb3(B3O7)(NO3)", "space_group": "Pnma", "property": "relaxed structure and ground state", "method": {"name": "PBEsol", "program": "VASP 6.6.1", "in_general": "The crystal is relaxed with density functional theory in VASP, a plane-wave PAW code, using PBEsol, a GGA functional, with spin. DFT starts from a learned potential's guess (PET-MAD or PET-OMat) where that lies near the starting structure, and from the starting structure too where the guess goes far. A few collinear magnetic orders are tried wherever a moment survives, and the relaxation keeps the starting symmetry unless such an order lowers it. All this is at 0 K, for perfectly ordered crystals, without zero-point energy, spin–orbit coupling, a Hubbard U or long-range dispersion forces. VASP gives the energies, forces and stresses, and our own optimiser moves the atoms and the cell, with the stress corrected for the finite cutoff.", "caveats": ["Spin–orbit coupling, which is left out, may narrow this gap. In our tests on 186 insulators with lead, pooled over methods from PBE and r²SCAN to hybrids and G₀W₀, it took 0.3 eV off the gap in the median, and up to 1.4."]}, "values": {"volume_Å3_per_atom": 13.61, "density_g_per_cm3": 5.94, "formation_energy_eV_per_atom": -1.665, "band_gap_eV": 3.01, "least_direct_gap_eV": 3.05, "magnetic_order": "none"}, "structure": {"cell": {"a": 10.406, "b": 8.072, "c": 11.019}, "sites": [["Pb", "4c", 0.2311, 0.25, 0.0376], ["Pb", "8d", 0.0739, 0.523, 0.7725], ["B", "4c", 0.1621, 0.25, 0.303], ["B", "8d", 0.1233, 0.0995, 0.4973], ["N", "4c", 0.3911, 0.25, 0.5844], ["O", "4c", 0.0592, 0.25, 0.2104], ["O", "4c", 0.1057, 0.25, 0.5577], ["O", "4c", 0.2866, 0.25, 0.2396], ["O", "4c", 0.3851, 0.25, 0.6982], ["O", "8d", 0.1033, 0.6144, 0.0276], ["O", "8d", 0.1194, 0.5429, 0.5638], ["O", "8d", 0.1515, 0.0968, 0.3757]], "relaxed_in": "PBEsol", "starting_structure": "a measured one from the Crystallography Open Database", "before_relaxation": {"space_group": "Pnma", "cell": {"a": 10.348, "b": 7.891, "c": 11.212}, "sites": [["Pb", "4c", 0.2237, 0.25, 0.0362], ["Pb", "8d", 0.0867, 0.5191, 0.7647], ["B", "4c", 0.1539, 0.25, 0.3043], ["B", "8d", 0.1232, 0.0974, 0.4963], ["N", "4c", 0.3838, 0.25, 0.5942], ["O", "4c", 0.0437, 0.25, 0.2223], ["O", "4c", 0.1002, 0.25, 0.5538], ["O", "4c", 0.2734, 0.25, 0.2332], ["O", "4c", 0.3616, 0.25, 0.7012], ["O", "8d", 0.1024, 0.6151, 0.0377], ["O", "8d", 0.1209, 0.5484, 0.561], ["O", "8d", 0.1527, 0.0952, 0.3767]]}}, "measured": ["Measured at an unlisted temperature: a = 10.348 Å, b = 7.891 Å and c = 11.212 Å (Song et al., Inorganic Chemistry, 2013; COD 4335616). The relaxed volume is 1.1% larger. In the measured cell, the relaxed fractional coordinates put every atom within 0.25 Å of its measured place."], "notes_on_the_results": {"notes": ["Relaxed Pb₃(B₃O₇)(NO₃): space group Pnma, 68 atoms in the primitive cell, 13.61 Å³ per atom, 5.94 g/cm³", "Neighbours: Pb1 has 4 O (3 at 2.30 and 1 at 2.61 Å) [PbO₄, all to one side, with angles of 58, 73, 93 and 112°]. Pb2 has 6 O (3 at 2.30 to 2.37 and 3 at 2.92 to 2.97 Å) [2 more O at 3.08 to 3.13 Å]. B1 has 4 O (1 at 1.47 and 3 at 1.48 Å). B2 has 3 O (1 at 1.36, 1 at 1.37 and 1 at 1.40 Å). N has 3 O at 1.26 Å. O1 has 1 B at 1.48 Å and 3 Pb (2 at 2.30 and 1 at 2.61 Å). O2 has 2 B at 1.40 Å (121° apart). O3 has 1 B at 1.47 Å and 3 Pb (1 at 2.30 and 2 at 2.37 Å). O4 has 1 N at 1.26 Å and 2 Pb at 2.97 Å. O5 has 1 N at 1.26 Å and 1 Pb at 2.92 Å (N–O–Pb 135°). O6 has 1 B at 1.36 Å and 2 Pb at 2.30 and 2.35 Å. O7 has 2 B at 1.37 and 1.48 Å (122° apart) and 1 Pb at 2.92 Å. The shortest Pb–B distance is 3.01 Å, Pb–N 3.31 Å and Pb–Pb 3.66 Å.", "Formation energy: −1.665 eV per atom, from fcc Pb (space group Fm-3m), α-rhombohedral B (space group R-3m), N₂ molecules and O₂ molecules.", "Magnetism: no moments survive from a start with parallel spins.", "Band gap (PBEsol): 3.01 eV, indirect, from Γ to the zone-boundary point k = (0.5, 0, 0.5). The least direct gap is 3.05 eV, at Γ. Spin–orbit coupling, which is left out, may narrow this gap. In our tests on 186 insulators with lead, pooled over methods from PBE and r²SCAN to hybrids and G₀W₀, it took 0.3 eV off the gap in the median, and up to 1.4. Here k is in the reciprocal axes of the conventional cell."]}, "run_times": {"this_calculation": ["The learned potential PET-MAD, first guess at the structure, which DFT may not use (68 atoms): 22 s on 4 vCPUs (Intel Xeon).", "VASP, PBEsol single point (68 atoms, 8 k-points, spin-polarised, light settings): 10 min on 32 vCPUs (Intel Xeon).", "The learned potential PET-OMat, finite-difference Hessian to precondition DFT's relaxation, 2 runs (68 atoms): 20 to 22 s each on 4 vCPUs (Intel Xeon).", "VASP, PBEsol relaxation, 2 runs (68 atoms): 80 min (24 k-points, 3 steps) and 2.2 h (8 k-points, 9 steps) on 32 vCPUs (Intel Xeon).", "VASP, PBEsol single point with band energies (68 atoms, 12 k-points, bands at 65 k-points): 97 min on 32 vCPUs (Intel Xeon).", "Together these used 172 vCPU-hours."]}}